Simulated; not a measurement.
{"formula": "Ca2MnSb2", "space_group": "Cmc2_1", "property": "Bader charges", "method": {"name": "r²SCAN+rVV10, with Bader's analysis of the density", "program": "our DFT code", "known_error": "In our tests on over 100 crystals, our DFT code's and VASP's mean charges of an element differed by 0.01 e in the median, and by about 0.3 e at most, in perchlorates, where our DFT code's match a calculation with all the electrons."}, "notes": ["Sites are numbered by element in the order of the structure's list, and are given only where an element's atoms differ by 0.05 e or more.", "A Bader charge is not an oxidation state: in a salt it's usually smaller, and in an alloy it also counts how the atoms share the space.", "Our own script averages the atoms' charges, and gives any maximum of the density on a bond between two like atoms of a non-metal or metalloid to those atoms.", "The values leave out spin–orbit coupling.", "The remaining notes are on the crystal's structure and ground state.", "Without a U, the gap in r²SCAN+rVV10 of a compound with moments on an open d shell can be several times too narrow.", "With spin–orbit coupling a gap in r²SCAN+rVV10 is usually too narrow, so it needn't be nearer the real one than the gap without.", "r²SCAN+rVV10 can choose the wrong magnetic order, or give one to a crystal that really has none."], "caution": "The crystal's structure or ground state is in some doubt; see the notes after the results.", "structure": {"cell": {"a": 4.572, "b": 16.886, "c": 7.425}, "sites": [["Ca", "4a", 0, 0.0237, 0], ["Ca", "4a", 0, 0.2026, 0.3206], ["Mn", "4a", 0, 0.4063, 0.1561], ["Sb", "4a", 0, 0.1707, 0.7494], ["Sb", "4a", 0, 0.434, 0.7833]], "relaxed_in": "r²SCAN+rVV10", "starting_structure": "a calculated one from the Alexandria database"}, "values": {"mean_charges_e": {"Ca": 1.41, "Mn": 0.59, "Sb": -1.71}, "charges_of_unlike_sites_e": {"Ca1": 1.38, "Ca2": 1.44}, "mean_basin_volumes_Å3": {"Ca": 15.4, "Mn": 17.5, "Sb": 47.5}}, "ground_state": {"method": "r²SCAN+rVV10", "program": "our DFT code", "energy_above_hull_meV_per_atom": 13, "magnetic_order": "antiferromagnetic"}, "notes_on_the_results": {"notes": ["The remaining notes are on the crystal's structure and ground state.", "The crystal lies 13 meV per atom above another structure of this formula, one from our own calculations in space group Ibam."]}, "run_times": {"this_property": ["Our DFT code, r²SCAN+rVV10 single point with Bader charges (20 atoms, 72 k-points, spin-polarised): 1.8 min on 16 vCPUs (AMD EPYC)."]}}